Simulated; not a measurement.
{"formula": "Cr3B7O13Br", "space_group": "F-43c", "property": "phonon spectrum", "method": {"name": "harmonic phonons by finite displacements in r²SCAN+U", "program": "The DFT code for the forces and phonopy 4.13 for the interpolation, with our own scripts for the force constants and sums", "known_error": "In our tests of r²SCAN on magnetic insulators, mostly with a U, the highest optical frequency at Γ, without any longitudinal shift, was typically 1% from the measured one and at worst 35% (17 crystals), and the entropy, which lacks the spins' part, up to 22% too low (4)."}, "notes": ["The force constants are from frozen waves at 4 distinct wavevectors, on a superlattice that is at least 17 Å across.", "Its magnetic state has less symmetry than its space group, as has any distortion that comes with it, which can split modes, and where it makes two kinds of one named point, the softer is listed.", "The LO–TO splitting is from Born charges and ε∞ found by perturbation theory with PBEsol+U, on the crystal as relaxed in PBEsol+U, with a U of 2.8 eV on Cr, so the longitudinal modes and the highest frequency are less sure than the rest.", "The sums over the modes are given whether or not the crystal survives to each temperature, and leave out anharmonicity, thermal expansion and the spins' part.", "An instability between the calculated wavevectors could be missed, as could a weak one to a uniform strain.", "The Debye temperature is that of a Debye spectrum with the same mean frequency, and can lie far from the usual one, which rests on the sound waves.", "The dispersion's lines are in the reciprocal axes of the conventional cell, and run from Γ up to the wave that doubles the primitive cell. A point with * is interpolated, which is least sure for the lowest branches, and can make a real mode imaginary. At ζ = 0 the longitudinal modes have their shift for that direction. The moments make some equivalent directions unlike. Each line is only one of those, and its indices don't say which. Only the lowest and the highest modes are listed, and … stands for the rest.", "The remaining notes are on the crystal's structure and ground state.", "In our tests on oxides, the gap in r²SCAN with a U missed measured ones by 0.5 eV on average, and was about as often too wide as too narrow.", "r²SCAN+U can choose the wrong magnetic order, or give one to a crystal that really has none."], "caution": "The crystal's structure or ground state is in some doubt; see the notes after the results.", "structure": {"cell": {"a": 12.141}, "sites": [["Cr", "24c", 0, 0.25, 0.25], ["B", "24d", 0.25, 0, 0], ["B", "32e", 0.0799, 0.0799, 0.0799], ["O", "8a", 0, 0, 0], ["O", "96h", 0.0191, 0.0963, 0.1797], ["Br", "8b", 0.25, 0.25, 0.25]], "relaxed_in": "r²SCAN+U (U = 1 eV on Cr)", "starting_structure": "a measured one from the Crystallography Open Database"}, "values": {"has_imaginary_modes": false, "highest_frequency_cm-1": 1276, "optical_frequencies_at_gamma_cm-1": [90, 90, 93, 96, 96, 97, 103, 103, 114, 114, 114, 169, 195, 195, 195, 199, 199, 199, 220, 220, 220, 244, 244, 249, 249, 249, 275, 275, 275, 280, 280, 280, 314, 314, 314, 344, 344, 344, 354, 354, 354, 372, 375, 375, 375, 385, 403, 403, 403, 420, 420, 453, 453, 453, 464, 464, 476, 476, 476, 502, 502, 502, 512, 512, 512, 564, 564, 564, 582, 582, 582, 609, 609, 609, 623, 623, 623, 627, 627, 635, 642, 679, 679, 679, 683, 683, 683, 719, 769, 769, 810, 810, 810, 818, 818, 818, 873, 873, 878, 878, 878, 895, 940, 956, 956, 956, 956, 956, 956, 962, 962, 962, 965, 965, 965, 976, 976, 1051, 1051, 1051, 1057, 1059, 1059, 1059, 1086, 1086, 1086, 1138, 1138, 1138, 1150, 1150, 1173, 1173, 1173, 1181, 1225, 1225, 1240, 1240, 1240], "frequencies_at_zone_boundary_cm-1": {"X": [85, 87, 90, 95, 96, 96, 97, 98, 100, 105, 125, 128, 128, 143, 161, 161, 170, 170, 200, 221, 232, 232, 240, 258, 258, 260, 262, 263, 266, 266, 272, 285, 287, 296, 296, 301, 303, 312, 313, 323, 330, 330, 334, 346, 346, 359, 379, 379, 379, 401, 401, 402, 409, 430, 443, 457, 457, 465, 466, 466, 481, 493, 493, 510, 515, 521, 521, 529, 555, 555, 557, 559, 563, 568, 568, 575, 617, 617, 625, 632, 641, 641, 647, 648, 652, 662, 662, 726, 726, 744, 763, 774, 781, 786, 792, 792, 830, 830, 854, 862, 862, 863, 864, 876, 886, 933, 940, 940, 959, 960, 960, 961, 963, 964, 964, 967, 968, 969, 969, 995, 1037, 1040, 1040, 1072, 1072, 1096, 1111, 1111, 1114, 1118, 1128, 1128, 1144, 1154, 1156, 1179, 1179, 1182, 1189, 1208, 1225, 1229, 1229, 1276], "L": [89, 89, 90, 90, 95, 95, 98, 98, 98, 98, 137, 137, 149, 149, 149, 149, 208, 208, 209, 209, 209, 209, 224, 224, 249, 249, 252, 252, 253, 253, 286, 286, 292, 292, 293, 293, 321, 321, 321, 321, 342, 342, 353, 353, 354, 354, 354, 354, 408, 408, 408, 408, 414, 414, 455, 455, 467, 467, 467, 467, 490, 490, 490, 490, 519, 519, 530, 530, 530, 530, 580, 580, 580, 580, 580, 580, 616, 616, 622, 622, 622, 622, 647, 647, 664, 664, 706, 706, 706, 706, 778, 778, 788, 788, 788, 788, 840, 840, 840, 840, 849, 849, 910, 910, 911, 911, 911, 911, 961, 961, 961, 961, 961, 961, 971, 971, 971, 971, 995, 995, 1046, 1046, 1055, 1055, 1055, 1055, 1118, 1118, 1122, 1122, 1122, 1122, 1148, 1148, 1168, 1168, 1168, 1168, 1225, 1225, 1225, 1225, 1240, 1240]}, "dispersion_cm-1": {"(ζ, 0, 0)": {"ζ = 0": [0, 0, 0, 90, 92, 96, 96, 97, 99, 103, 103, 114, 114, 114, 169, 195, 195, 197, 199, 199, 199, 220, 220, 220, "…", 1173, 1173, 1181, 1225, 1225, 1236, 1240, 1240, 1240], "ζ = 1/2*": [64, 64, 90, 92, 93, 93, 96, 97, 100, 103, 113, 113, 114, 158, 162, 177, 177, "…", 1197, 1217, 1235, 1235, 1235, 1263], "ζ = 1": [85, 87, 90, 95, 96, 96, 97, 98, 100, 105, 125, 128, 128, 143, 161, "…", 1208, 1225, 1229, 1229, 1276]}, "(ζ, ζ, 0)": {"ζ = 0": [0, 0, 0, 90, 93, 96, 96, 97, 98, 103, 103, 114, 114, 114, 169, 195, 195, 197, 199, 199, 199, 220, 220, 220, "…", 1173, 1173, 1181, 1225, 1225, 1236, 1240, 1240, 1240], "ζ = 1/2*": [84, 84, 93, 93, 93, 97, 98, 98, 100, 100, 122, 124, 143, 147, 164, "…", 1223, 1224, 1227, 1248, 1248], "ζ = 1": [85, 87, 90, 95, 96, 96, 97, 98, 100, 105, 125, 128, 128, 143, 161, "…", 1208, 1225, 1229, 1229, 1276]}, "(ζ, ζ, ζ)": {"ζ = 0": [0, 0, 0, 90, 93, 96, 96, 97, 98, 103, 103, 114, 114, 114, 169, 195, 195, 197, 199, 199, 199, 220, 220, 220, "…", 1173, 1173, 1181, 1225, 1225, 1236, 1240, 1240, 1240], "ζ = 1/4*": [61, 61, 86, 92, 94, 95, 95, 97, 101, 101, 108, 119, 119, 135, 160, 180, 180, "…", 1173, 1223, 1223, 1235, 1235, 1238, 1240], "ζ = 1/2": [89, 89, 90, 90, 95, 95, 97, 97, 99, 99, 137, 137, 149, 149, 149, 149, 208, 208, 209, 209, 209, 209, 224, 224, 249, 249, 252, 252, 253, 253, "…", 1122, 1122, 1122, 1122, 1148, 1148, 1168, 1168, 1168, 1168, 1225, 1225, 1225, 1225, 1240, 1240]}}, "density_of_states": {"bin_width_cm-1": 100, "percent_of_modes": [6, 7, 11, 10, 10, 8, 8, 6, 6, 11, 5, 8, 4]}, "mean_frequency_cm-1": 612, "mean_frequency_by_element_cm-1": {"Cr": 224, "B": 848, "O": 614, "Br": 95}, "debye_temperature_of_the_mean_frequency_K": 1174, "widest_gap_cm-1": 9, "branch_groups": [{"branches": 54, "range_cm-1": [0, 433], "kinetic_energy_percent": {"O": 45, "Cr": 31, "B": 13, "Br": 11}}, {"branches": 42, "range_cm-1": [442, 810], "kinetic_energy_percent": {"O": 77, "B": 21}}, {"branches": 48, "range_cm-1": [818, 1276], "kinetic_energy_percent": {"B": 55, "O": 45}}], "zero_point_energy_meV_per_atom": 113.8, "vibrational_free_energy_meV_per_atom": {"50 K": 114, "100 K": 113, "200 K": 108, "298 K": 99, "600 K": 43, "1000 K": -80}, "vibrational_entropy_J_per_K_mol_atoms": {"50 K": 0.6, "100 K": 2.5, "200 K": 7.0, "298 K": 11.6, "600 K": 23.6, "1000 K": 34.7}, "isochoric_heat_capacity_J_per_K_mol_atoms": {"50 K": 1.5, "100 K": 4.2, "200 K": 9.4, "298 K": 13.5, "600 K": 20.3, "1000 K": 23.0}, "isochoric_specific_heat_at_298_K_J_per_g_K": 0.624, "mean_on_site_force_constant_N_per_m": {"Cr": 202, "B": 525, "O": 429, "Br": 45}, "rms_displacement_along_one_axis_at_298_K_Å": {"Cr": 0.078, "B": 0.063, "O": 0.062, "Br": 0.103}, "rms_displacement_along_one_axis_at_0_K_Å": {"Cr": 0.043, "B": 0.05, "O": 0.048, "Br": 0.048}}, "ground_state": {"method": "r²SCAN+U", "program": "dft", "energy_above_hull_meV_per_atom": 0, "magnetic_order": "antiferromagnetic"}, "notes_on_the_results": {"notes": ["The optical frequencies at Γ are without the shift of the longitudinal modes, which takes none above the highest.", "The zone's boundary is listed only where a wave doubles the cell. The softest mode there has 75% of its kinetic energy on Br and 19% on Cr, and moves the atoms mostly across the wavevector. Br moves furthest.", "The forces are those of its calculated antiferromagnetic order at 0 K.", "The remaining notes are on the crystal's structure and ground state.", "The lowest calculated mixture of competing phases rests on the fitted energy of Cr, with which that metal's compounds are usually off by 0.1 eV for each of its atoms, and seldom by over 0.3. Alloys and other metal-rich compounds of Cr are left out in r²SCAN+U, and one of them might lower the mixture."]}, "run_times": {"this_property": ["r²SCAN+U single point, 219 runs (spin-polarised): from 34 s (48 atoms, 4×4×4 k-mesh) to 6.8 min (96 atoms, 32 k-points) on 16 vCPUs, summing to 6.2 h.", "PBEsol+U single point, 3 runs (48 atoms, spin-polarised): from 13 s (3×3×3 k-mesh) to 32 s (5×5×5 k-mesh) on 16 vCPUs (AMD EPYC), summing to 58 s.", "PBEsol+U search for the lowest filling of the orbitals (48 atoms, 2×2×2 k-mesh, spin-polarised, light settings): 20 s on 4 vCPUs (AMD EPYC).", "PBEsol+U relaxation (48 atoms, 3×3×3 k-mesh, spin-polarised, 6 steps): 25 s on 16 vCPUs (AMD EPYC).", "PBEsol+U single point with band energies, 2 runs (48 atoms, 5×5×5 k-mesh, spin-polarised): 64 s (bands at 43 k-points) and 65 s (bands at 33 k-points) on 16 vCPUs (AMD EPYC).", "PBEsol+U DFPT permittivity and Born charges with their ground state (48 atoms, 4×4×4 k-mesh, further k-points of its own for the field's response, spin-polarised): 3.1 min on 16 vCPUs (AMD EPYC).", "phonopy, phonon spectrum and thermal properties from given force constants (48 atoms): 18 s on 4 vCPUs (AMD EPYC).", "phonopy, phonon density of states from given force constants (48 atoms): 8 s on 4 vCPUs (AMD EPYC).", "phonopy, phonon dispersion from given force constants (48 atoms): 2 s on 4 vCPUs (AMD EPYC).", "Together these used 101 vCPU-hours."]}}